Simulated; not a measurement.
{"pair": "O–Re", "atomic_numbers": [8, 75], "series": ["Short-range repulsion between O and another atom", "Short-range repulsion between Re and another atom"], "about": "The energy of two neutral atoms as they're pushed together, over that of the separate atoms in the same method. It sets how an ion scatters and slows in plasma etching, sputtering and implantation. Each value is that of the lowest electronic state found with the nuclei at rest. A real collision can be too fast to stay in that state, and can eject electrons, and in a solid the neighbours change the last few eV.", "method": "All-electron calculations in PySCF, spin-unrestricted, with scalar relativity (spin-free X2C), Gaussian nuclei, density fitting and no spin–orbit coupling. The basis is Dyall's uncontracted all-electron triple-zeta one, to which we added even-tempered diffuse functions, and d and f functions in its gaps. It has no counterpoise correction. Of the functionals, r²SCAN is the main one, and only ωB97M-V has a term for dispersion.", "search": "At each distance r²SCAN searched the spins and the numbers of filled σ, π, δ and φ orbitals, in the like double-zeta basis, with real orbitals and the symmetry C2v. It moved one electron at a time, tried the neighbouring distances' configurations and orbitals, and tried opposite spins on the two atoms. The other methods ranked up to twelve of its configurations within 2 eV of its lowest, in that basis. Its own lowest few and each of theirs were then run in the triple-zeta basis, where each method gives its lowest. They all start from r²SCAN's orbitals, so they can miss a state that it puts higher or lacks, as where Hartree–Fock would part the two spins further, or slide into another of the same symmetry. No solution's stability was tested, so one may be a saddle point, and too high. For each free atom, up to eight within 2 eV were run in every method. A d-block atom was also run from every high-spin filling of its s and d orbitals, and of their hybrids. Under about 100 eV, Hartree–Fock then made a like search of its own for the pair, and gives the lower of its two results. MP2 and CCSD(T) weren't run on that search's states.", "correlated_methods": "CCSD(T) is unrestricted MP2 in the triple-zeta basis, plus the difference between CCSD(T) and MP2 in the double-zeta one, without its highest empty orbitals. For the pair it's the lowest over the configurations that are lowest in r²SCAN, ωB97M-V or MP2. A run with an amplitude over 0.6 has broken down, and isn't counted, for the pair or for an atom. CCSD(T) also needs the same Hartree–Fock determinant in both bases. So under 100 eV it isn't given where a jump in the difference between their MP2 correlation energies suggests otherwise, as at about 0.2% of points. MP2 and CCSD(T) correlate the outer 35 of the 83 electrons, and are given only at distances where a gap still lies between those and the rest. In MP2 tests of four heavy pairs that freeze shallow shells, that raised the repulsion by up to 4% at 20 to 110 eV, and by up to 16% at a few eV.", "formulas": "ZBL, Kr–C and Molière aren't calculations of this pair. They're the general screened Coulomb formulas that simulators of sputtering and implantation use, with the last two on Firsov's screening length, as in SDTrimSP's manual (Mutzke et al., report IPP 2019-02).", "numerical_checks": "A sample of 89 pairs was searched again, about twice as widely. Atoms with open d shells are the hardest to search, and there is one such atom in 39 of those pairs, and two in 14. Of the sample's 1845 distances, the second search was over 0.05 eV lower at 5 (at worst by 0.08 eV, for Mg–La at 2.2 Å, or 4% of its energy of 2.11 eV), and the first at 4 (at worst by 0.12 eV, for Br–Zr at 2 Å, or 7.1% of its energy of -1.67 eV). At 24 test geometries of 12 pairs, a much finer grid, exact integrals on the same density, and dropping fewer nearly dependent functions each moved r²SCAN's repulsion by at most 0.004 eV, and at most 0.7%.", "lab_check": "This sort of pair hasn't been checked against measurements, which we have only for pairs of noble gases. Pairs of noble gases missed our check against 26 curves of 14 pairs, which were fitted to the scattering of fast beams between 1954 and 1974, and mostly come from one review (Leonas, Sov. Phys. Usp. 15, 266 (1973)). At the middles of those curves, from 0.4 to 78 eV, r²SCAN's closest approach is off by a mean 5.4% (the mark was 5%, the signed mean is +3.7% and the worst 13%), CCSD(T)'s by 5.4% and the ZBL formula's by 9.7%. In its changes between pairs, of a mean 0.61 Å, r²SCAN is off by 21% (the mark was a third), with the right sign in 219 of the 222 over 0.1 Å.", "doubts": ["All the methods lack spin–orbit coupling, which is strong in Re. In rough tests of six pairs with W, Pt, Pb or Bi (smeared r²SCAN without spin, in the double-zeta basis), it raised the repulsion by 8 to 48% at 2 to 5 eV, and moved it by up to 5% near 35 eV, and by at most 0.6% over 200 eV. So the last few eV are probably too low, and the free atom's spin needn't be the real one's."], "free_atoms_in_r²SCAN": {"O": {"spin": 2, "highest_filled_level_eV": -7.9}, "Re": {"spin": 5, "highest_filled_level_eV": -4.91}}, "energies_eV": [{"distance_Å": 0.2, "r²SCAN": 9377.6, "LDA": 9369.7, "PBE0": 9375.9, "ωB97M-V": 9377.3, "Hartree–Fock": 9374.0, "MP2": 9373.1, "CCSD(T)": 9373.5, "ZBL": 10512.8, "Kr–C": 9860.6, "Molière": 9627.2}, {"distance_Å": 0.25, "r²SCAN": 5750.4, "LDA": 5742.6, "PBE0": 5749.6, "ωB97M-V": 5751.5, "Hartree–Fock": 5750.4, "ZBL": 6462.6, "Kr–C": 6066.7, "Molière": 6083.1}, {"distance_Å": 0.3, "r²SCAN": 3729.2, "LDA": 3721.8, "PBE0": 3729.1, "ωB97M-V": 3731.1, "Hartree–Fock": 3733.1, "MP2": 3728.1, "CCSD(T)": 3729.7, "ZBL": 4206.5, "Kr–C": 3951.6, "Molière": 4107.0}, {"distance_Å": 0.35, "r²SCAN": 2484.8, "LDA": 2478.5, "PBE0": 2484.7, "ωB97M-V": 2486.2, "Hartree–Fock": 2488.3, "MP2": 2482.0, "CCSD(T)": 2483.9, "ZBL": 2856.7, "Kr–C": 2680.7, "Molière": 2901.5}, {"distance_Å": 0.4, "r²SCAN": 1709.1, "LDA": 1703.6, "PBE0": 1709.1, "ωB97M-V": 1710.3, "Hartree–Fock": 1712.4, "MP2": 1705.9, "CCSD(T)": 1707.8, "ZBL": 2005.4, "Kr–C": 1875.9, "Molière": 2116.3}, {"distance_Å": 0.45, "r²SCAN": 1212.7, "LDA": 1207.5, "PBE0": 1212.7, "ωB97M-V": 1213.8, "Hartree–Fock": 1216.2, "MP2": 1209.7, "CCSD(T)": 1211.4, "ZBL": 1446.0, "Kr–C": 1346.0, "Molière": 1579.4}, {"distance_Å": 0.5, "r²SCAN": 880.3, "LDA": 875.4, "PBE0": 880.3, "ωB97M-V": 881.4, "Hartree–Fock": 884.3, "MP2": 877.8, "CCSD(T)": 879.5, "ZBL": 1065.7, "Kr–C": 985.9, "Molière": 1198.8}, {"distance_Å": 0.6, "r²SCAN": 477.8, "LDA": 473.5, "PBE0": 477.9, "ωB97M-V": 479.0, "Hartree–Fock": 482.5, "MP2": 475.7, "CCSD(T)": 477.4, "ZBL": 609.5, "Kr–C": 556.1, "Molière": 715.8}, {"distance_Å": 0.7, "r²SCAN": 262.1, "LDA": 258.5, "PBE0": 262.2, "ωB97M-V": 263.1, "Hartree–Fock": 266.6, "MP2": 260.3, "CCSD(T)": 261.9, "ZBL": 367.2, "Kr–C": 330.4, "Molière": 441.6}, {"distance_Å": 0.8, "r²SCAN": 145.1, "LDA": 142.0, "PBE0": 145.1, "ωB97M-V": 145.8, "Hartree–Fock": 149.2, "MP2": 143.7, "CCSD(T)": 145.1, "ZBL": 230.0, "Kr–C": 204.1, "Molière": 278.6}, {"distance_Å": 0.9, "r²SCAN": 80.72, "LDA": 77.85, "PBE0": 80.72, "ωB97M-V": 81.27, "Hartree–Fock": 84.84, "MP2": 79.71, "CCSD(T)": 80.88, "ZBL": 148.4, "Kr–C": 129.9, "Molière": 178.7}, {"distance_Å": 1.0, "r²SCAN": 44.22, "LDA": 41.5, "PBE0": 44.24, "ωB97M-V": 44.68, "Hartree–Fock": 48.61, "MP2": 43.53, "CCSD(T)": 44.57, "ZBL": 98.13, "Kr–C": 84.47, "Molière": 116.1}, {"distance_Å": 1.1, "r²SCAN": 22.24, "LDA": 19.76, "PBE0": 22.44, "ωB97M-V": 22.8, "Hartree–Fock": 27.1, "MP2": 21.86, "CCSD(T)": 22.73, "ZBL": 66.24, "Kr–C": 55.89, "Molière": 76.15}, {"distance_Å": 1.2, "r²SCAN": 9.124, "LDA": 6.726, "PBE0": 9.389, "ωB97M-V": 9.69, "Hartree–Fock": 14.33, "MP2": 8.794, "CCSD(T)": 9.674, "ZBL": 45.53, "Kr–C": 37.47, "Molière": 50.38}, {"distance_Å": 1.3, "r²SCAN": 1.466, "LDA": -0.847, "PBE0": 1.792, "ωB97M-V": 2.042, "Hartree–Fock": 6.914, "MP2": 1.149, "CCSD(T)": 2.012, "ZBL": 31.81, "Kr–C": 25.39, "Molière": 33.57}, {"distance_Å": 1.4, "r²SCAN": -2.731, "LDA": -4.957, "PBE0": -2.344, "ωB97M-V": -2.135, "Hartree–Fock": 2.886, "MP2": -3.023, "CCSD(T)": -2.22, "ZBL": 22.56, "Kr–C": 17.34, "Molière": 22.5}, {"distance_Å": 1.5, "r²SCAN": -4.729, "LDA": -6.875, "PBE0": -4.279, "ωB97M-V": -4.099, "Hartree–Fock": 0.307, "MP2": -4.954, "CCSD(T)": -4.269, "ZBL": 16.23, "Kr–C": 11.92, "Molière": 15.16}], "closest_approach": {"about": "The turning point of a head-on collision with that energy in the centre-of-mass frame, by interpolating each method's energies.", "values": [{"energy_eV": 1, "distance_Å": {"r²SCAN": 1.309, "LDA": 1.269, "PBE0": 1.315, "ωB97M-V": 1.32, "Hartree–Fock": 1.457, "MP2": 1.303, "CCSD(T)": 1.319, "ZBL": 2.513, "Kr–C": 2.193, "Molière": 2.214}, "formulas'_errors_in_%_of_r²SCAN's_distance": {"ZBL": 92.0, "Kr–C": 67.6, "Molière": 69.2}, "of_the_methods_but_Hartree–Fock": {"spread_in_%_of_r²SCAN's_distance": 3.8, "against_ZBL": "all stop the atoms closer together"}}, {"energy_eV": 3, "distance_Å": {"r²SCAN": 1.275, "LDA": 1.242, "PBE0": 1.279, "ωB97M-V": 1.284, "Hartree–Fock": 1.397, "MP2": 1.27, "CCSD(T)": 1.283, "ZBL": 2.078, "Kr–C": 1.88, "Molière": 1.921}, "formulas'_errors_in_%_of_r²SCAN's_distance": {"ZBL": 63.0, "Kr–C": 47.5, "Molière": 50.7}, "of_the_methods_but_Hartree–Fock": {"spread_in_%_of_r²SCAN's_distance": 3.3, "against_ZBL": "all stop the atoms closer together"}}, {"energy_eV": 10, "distance_Å": {"r²SCAN": 1.191, "LDA": 1.169, "PBE0": 1.194, "ωB97M-V": 1.197, "Hartree–Fock": 1.251, "MP2": 1.188, "CCSD(T)": 1.197, "ZBL": 1.654, "Kr–C": 1.548, "Molière": 1.607}, "formulas'_errors_in_%_of_r²SCAN's_distance": {"ZBL": 38.9, "Kr–C": 29.9, "Molière": 34.8}, "of_the_methods_but_Hartree–Fock": {"spread_in_%_of_r²SCAN's_distance": 2.3, "against_ZBL": "all stop the atoms closer together"}}, {"energy_eV": 30, "distance_Å": {"r²SCAN": 1.059, "LDA": 1.047, "PBE0": 1.059, "ωB97M-V": 1.061, "Hartree–Fock": 1.083, "MP2": 1.056, "CCSD(T)": 1.061, "ZBL": 1.317, "Kr–C": 1.257, "Molière": 1.328}, "formulas'_errors_in_%_of_r²SCAN's_distance": {"ZBL": 24.4, "Kr–C": 18.7, "Molière": 25.4}, "of_the_methods_but_Hartree–Fock": {"spread_in_%_of_r²SCAN's_distance": 1.4, "against_ZBL": "all stop the atoms closer together"}}, {"energy_eV": 100, "distance_Å": {"r²SCAN": 0.864, "LDA": 0.859, "PBE0": 0.864, "ωB97M-V": 0.865, "Hartree–Fock": 0.871, "MP2": 0.862, "CCSD(T)": 0.864, "ZBL": 0.995, "Kr–C": 0.96, "Molière": 1.035}, "formulas'_errors_in_%_of_r²SCAN's_distance": {"ZBL": 15.3, "Kr–C": 11.2, "Molière": 19.9}, "of_the_methods_but_Hartree–Fock": {"spread_in_%_of_r²SCAN's_distance": 0.7, "against_ZBL": "all stop the atoms closer together"}}, {"energy_eV": 300, "distance_Å": {"r²SCAN": 0.677, "LDA": 0.675, "PBE0": 0.677, "ωB97M-V": 0.678, "Hartree–Fock": 0.68, "MP2": 0.676, "CCSD(T)": 0.677, "ZBL": 0.742, "Kr–C": 0.719, "Molière": 0.784}, "formulas'_errors_in_%_of_r²SCAN's_distance": {"ZBL": 9.6, "Kr–C": 6.2, "Molière": 15.7}, "of_the_methods_but_Hartree–Fock": {"spread_in_%_of_r²SCAN's_distance": 0.4, "against_ZBL": "all stop the atoms closer together"}}, {"energy_eV": 1000, "distance_Å": {"r²SCAN": 0.4799, "LDA": 0.4791, "PBE0": 0.4799, "ωB97M-V": 0.4801, "Hartree–Fock": 0.4805, "MP2": 0.4795, "CCSD(T)": 0.4797, "ZBL": 0.511, "Kr–C": 0.4977, "Molière": 0.534}, "formulas'_errors_in_%_of_r²SCAN's_distance": {"ZBL": 6.4, "Kr–C": 3.7, "Molière": 11.3}, "of_the_methods_but_Hartree–Fock": {"spread_in_%_of_r²SCAN's_distance": 0.2, "against_ZBL": "all stop the atoms closer together"}}, {"energy_eV": 3000, "distance_Å": {"r²SCAN": 0.3263, "LDA": 0.3261, "PBE0": 0.3263, "ωB97M-V": 0.3264, "Hartree–Fock": 0.3265, "MP2": 0.3263, "CCSD(T)": 0.3264, "ZBL": 0.3434, "Kr–C": 0.335, "Molière": 0.345}, "formulas'_errors_in_%_of_r²SCAN's_distance": {"ZBL": 5.2, "Kr–C": 2.7, "Molière": 5.7}, "of_the_methods_but_Hartree–Fock": {"spread_in_%_of_r²SCAN's_distance": 0.1, "against_ZBL": "all stop the atoms closer together"}}]}, "momentum_transfer_cross_section": {"about": "The classical scattering integral of 1 − cos θ over the impact area, at that energy in the centre-of-mass frame, by our own quadrature. A calculated curve counts only where it's positive, so the pair's attraction is left out. The nuclear stopping is the energy that the moving atom loses to one at rest, integrated over the impact area, and so is that area times half its loss in a head-on collision. It's for the elements' mean masses, and leaves out electronic stopping.", "values": [{"energy_eV": 100, "area_Å²": {"r²SCAN": 2.71, "LDA": 2.68, "PBE0": 2.71, "ωB97M-V": 2.72, "Hartree–Fock": 2.76, "MP2": 2.7, "CCSD(T)": 2.72, "ZBL": 3.7, "Kr–C": 3.43, "Molière": 3.94}, "formulas'_errors_in_%_of_r²SCAN's_area": {"ZBL": 36.4, "Kr–C": 26.6, "Molière": 45.1}, "nuclear_stopping": {"O on Re": {"energy_in_the_laboratory_eV": 109, "eV_Å²": {"r²SCAN": 43.0, "ZBL": 58.6}}, "Re on O": {"energy_in_the_laboratory_eV": 1264, "eV_Å²": {"r²SCAN": 500.0, "ZBL": 682.0}}}}, {"energy_eV": 300, "area_Å²": {"r²SCAN": 1.73, "LDA": 1.71, "PBE0": 1.73, "ωB97M-V": 1.73, "Hartree–Fock": 1.74, "MP2": 1.72, "CCSD(T)": 1.73, "ZBL": 2.13, "Kr–C": 2.0, "Molière": 2.36}, "formulas'_errors_in_%_of_r²SCAN's_area": {"ZBL": 23.2, "Kr–C": 15.6, "Molière": 36.5}, "nuclear_stopping": {"O on Re": {"energy_in_the_laboratory_eV": 326, "eV_Å²": {"r²SCAN": 82.0, "ZBL": 101.0}}, "Re on O": {"energy_in_the_laboratory_eV": 3792, "eV_Å²": {"r²SCAN": 954.0, "ZBL": 1180.0}}}}, {"energy_eV": 1000, "area_Å²": {"r²SCAN": 0.923, "LDA": 0.919, "PBE0": 0.923, "ωB97M-V": 0.923, "Hartree–Fock": 0.925, "MP2": 0.921, "CCSD(T)": 0.922, "ZBL": 1.05, "Kr–C": 0.997, "Molière": 1.17}, "formulas'_errors_in_%_of_r²SCAN's_area": {"ZBL": 14.3, "Kr–C": 8.1, "Molière": 27.2}, "nuclear_stopping": {"O on Re": {"energy_in_the_laboratory_eV": 1086, "eV_Å²": {"r²SCAN": 146.0, "ZBL": 167.0}}, "Re on O": {"energy_in_the_laboratory_eV": 12639, "eV_Å²": {"r²SCAN": 1700.0, "ZBL": 1940.0}}}}, {"energy_eV": 3000, "area_Å²": {"r²SCAN": 0.45, "LDA": 0.449, "PBE0": 0.45, "ωB97M-V": 0.45, "Hartree–Fock": 0.45, "MP2": 0.449, "CCSD(T)": 0.45, "ZBL": 0.502, "Kr–C": 0.478, "Molière": 0.53}, "formulas'_errors_in_%_of_r²SCAN's_area": {"ZBL": 11.5, "Kr–C": 6.1, "Molière": 17.9}, "nuclear_stopping": {"O on Re": {"energy_in_the_laboratory_eV": 3258, "eV_Å²": {"r²SCAN": 214.0, "ZBL": 238.0}}, "Re on O": {"energy_in_the_laboratory_eV": 37916, "eV_Å²": {"r²SCAN": 2490.0, "ZBL": 2770.0}}}}]}, "electronic_states": {"about": "In r²SCAN. The screening is the energy as a share of the bare nuclei's repulsion. The spin is the excess of electrons with one spin over those with the other, or 2S. Where S² is well over S(S + 1), the determinant mixes several spin states, and its spin needn't be the true ground state's. Other methods' spins are given where their lowest configuration's differs. A dipole is positive if the second atom's end is. The next configuration's energy is over the lowest's, and is given only where one that was run lies within 1 eV. It has to differ in its numbers of σ, π, δ or φ electrons, or of doubly filled orbitals.", "values": [{"distance_Å": 0.2, "screening": 0.217, "electrons": "30 σ, 33 π, 16 δ, 4 φ", "spin": 1, "S²": 0.76, "highest_filled_level_eV": -4.07, "dipole_D": -1.37, "next_configuration_eV": 0.64, "starts_tried": 9}, {"distance_Å": 0.25, "screening": 0.166, "electrons": "30 σ, 33 π, 16 δ, 4 φ", "spin": 1, "S²": 0.76, "highest_filled_level_eV": -4.1, "dipole_D": -1.99, "next_configuration_eV": 0.55, "starts_tried": 10}, {"distance_Å": 0.3, "screening": 0.129, "electrons": "30 σ, 33 π, 16 δ, 4 φ", "spin": 1, "S²": 0.77, "highest_filled_level_eV": -3.81, "dipole_D": -2.14, "starts_tried": 10}, {"distance_Å": 0.35, "screening": 0.101, "electrons": "30 σ, 33 π, 16 δ, 4 φ", "spin": 1, "S²": 0.77, "highest_filled_level_eV": -3.36, "dipole_D": -0.25, "next_configuration_eV": 0.86, "starts_tried": 9}, {"distance_Å": 0.4, "screening": 0.0791, "electrons": "30 σ, 33 π, 16 δ, 4 φ", "spin": 1, "S²": 0.76, "highest_filled_level_eV": -3.14, "dipole_D": 0.65, "next_configuration_eV": 0.51, "starts_tried": 7}, {"distance_Å": 0.45, "screening": 0.0632, "electrons": "30 σ, 33 π, 16 δ, 4 φ", "spin": 1, "S²": 0.76, "highest_filled_level_eV": -3.02, "dipole_D": 0.9, "next_configuration_eV": 0.35, "starts_tried": 7}, {"distance_Å": 0.5, "screening": 0.0509, "electrons": "30 σ, 33 π, 16 δ, 4 φ", "spin": 1, "S²": 0.76, "highest_filled_level_eV": -2.87, "dipole_D": 1.0, "next_configuration_eV": 0.12, "starts_tried": 7}, {"distance_Å": 0.6, "screening": 0.0332, "electrons": "31 σ, 32 π, 16 δ, 4 φ", "spin": 1, "S²": 0.75, "highest_filled_level_eV": -2.87, "dipole_D": -5.21, "starts_tried": 6}, {"distance_Å": 0.7, "screening": 0.0212, "electrons": "31 σ, 32 π, 16 δ, 4 φ", "spin": 1, "S²": 0.75, "highest_filled_level_eV": -3.39, "dipole_D": -4.46, "starts_tried": 8}, {"distance_Å": 0.8, "screening": 0.0134, "electrons": "31 σ, 32 π, 16 δ, 4 φ", "spin": 1, "S²": 0.75, "highest_filled_level_eV": -3.71, "dipole_D": -3.75, "starts_tried": 14}, {"distance_Å": 0.9, "screening": 0.00841, "electrons": "31 σ, 32 π, 16 δ, 4 φ", "spin": 1, "S²": 0.75, "highest_filled_level_eV": -3.78, "dipole_D": -2.97, "next_configuration_eV": 0.85, "starts_tried": 14}, {"distance_Å": 1.0, "screening": 0.00512, "electrons": "32 σ, 32 π, 15 δ, 4 φ", "spin": 1, "S²": 0.76, "highest_filled_level_eV": -4.33, "dipole_D": -3.39, "next_configuration_eV": 0.03, "starts_tried": 17}, {"distance_Å": 1.1, "screening": 0.00283, "electrons": "32 σ, 32 π, 15 δ, 4 φ", "spin": 1, "S²": 0.76, "highest_filled_level_eV": -4.62, "dipole_D": -2.26, "next_configuration_eV": 0.64, "starts_tried": 14}, {"distance_Å": 1.2, "screening": 0.00127, "electrons": "32 σ, 32 π, 15 δ, 4 φ", "spin": 1, "S²": 0.76, "highest_filled_level_eV": -4.87, "dipole_D": -1.24, "starts_tried": 29}, {"distance_Å": 1.3, "screening": 0.000221, "electrons": "32 σ, 32 π, 15 δ, 4 φ", "spin": 1, "S²": 0.76, "highest_filled_level_eV": -5.01, "dipole_D": -0.36, "starts_tried": 32}, {"distance_Å": 1.4, "screening": -0.000443, "electrons": "32 σ, 32 π, 15 δ, 4 φ", "spin": 1, "S²": 0.77, "highest_filled_level_eV": -5.1, "dipole_D": 0.39, "next_configuration_eV": 0.91, "starts_tried": 32}, {"distance_Å": 1.5, "screening": -0.000821, "electrons": "32 σ, 32 π, 15 δ, 4 φ", "spin": 1, "S²": 0.78, "highest_filled_level_eV": -5.21, "dipole_D": 1.05, "spin_in_other_methods": {"Hartree–Fock": 5}, "next_configuration_eV": 0.44, "starts_tried": 36}]}, "convergence_with_the_basis": [{"distance_Å": 0.35, "r²SCAN_eV": {"double_zeta": 2504.7, "triple_zeta": 2484.8, "quadruple_zeta": 2482.6}, "triple_over_quadruple_in_%": 0.1}, {"distance_Å": 0.7, "r²SCAN_eV": {"double_zeta": 268.4, "triple_zeta": 262.1, "quadruple_zeta": 261.2}, "triple_over_quadruple_in_%": 0.3}, {"distance_Å": 1.1, "r²SCAN_eV": {"double_zeta": 22.98, "triple_zeta": 22.24, "quadruple_zeta": 22.04}, "triple_over_quadruple_in_%": 0.9}, {"distance_Å": 1.3, "r²SCAN_eV": {"double_zeta": 1.794, "triple_zeta": 1.466, "quadruple_zeta": 1.381}, "triple_over_quadruple_in_%": 6.1}], "against_VASP": {"about": "How close VASP's PAW files can come. These are other runs than those above: r²SCAN without spin and with Fermi smearing of 0.3 eV, for the pair and its atoms, so that both codes treat spin and occupations alike. The values are free energies. VASP had its PBE-made files, a cubic box of 11 Å and the stated cutoff. Its error is against PySCF with all electrons, and includes those of its frozen cores, its overlapping spheres, its cutoff and its box, and that of PySCF's basis. The box's reached 3.5% in tests with Cs, at 3 eV. VASP's error is given as a percentage only where the all-electron repulsion is over 3 eV. A null is a run that didn't converge or finish, as VASP's may not where its spheres overlap far.", "values": [{"distance_Å": 0.8, "all_electrons_eV": 140.4, "VASP_eV": {"O and Re at 400 eV": 120.2, "O and Re_pv at 400 eV": 189.2, "O_h_GW and Re_sv_GW at 900 eV": 143.6}, "error_in_%": {"O and Re at 400 eV": -14.4, "O and Re_pv at 400 eV": 34.8, "O_h_GW and Re_sv_GW at 900 eV": 2.3}}, {"distance_Å": 0.9, "all_electrons_eV": 75.88, "VASP_eV": {"O and Re at 400 eV": 70.9, "O and Re_pv at 400 eV": 112.9, "O_h_GW and Re_sv_GW at 900 eV": 79.8}, "error_in_%": {"O and Re at 400 eV": -6.6, "O and Re_pv at 400 eV": 48.7, "O_h_GW and Re_sv_GW at 900 eV": 5.2}}, {"distance_Å": 1.0, "all_electrons_eV": 39.15, "VASP_eV": {"O and Re at 400 eV": 38.97, "O and Re_pv at 400 eV": 62.73, "O_h_GW and Re_sv_GW at 900 eV": 42.19}, "error_in_%": {"O and Re at 400 eV": -0.5, "O and Re_pv at 400 eV": 60.2, "O_h_GW and Re_sv_GW at 900 eV": 7.8}}, {"distance_Å": 1.1, "all_electrons_eV": 17.43, "VASP_eV": {"O and Re at 400 eV": 18.91, "O and Re_pv at 400 eV": 30.89, "O_h_GW and Re_sv_GW at 900 eV": 18.99}, "error_in_%": {"O and Re at 400 eV": 8.5, "O and Re_pv at 400 eV": 77.2, "O_h_GW and Re_sv_GW at 900 eV": 9.0}}, {"distance_Å": 1.2, "all_electrons_eV": 4.414, "VASP_eV": {"O and Re at 400 eV": 6.291, "O and Re_pv at 400 eV": 11.53, "O_h_GW and Re_sv_GW at 900 eV": 5.0}, "error_in_%": {"O and Re at 400 eV": 42.5, "O and Re_pv at 400 eV": 161.2, "O_h_GW and Re_sv_GW at 900 eV": 13.3}}, {"distance_Å": 1.3, "all_electrons_eV": -3.206, "VASP_eV": {"O and Re at 400 eV": -1.673, "O and Re_pv at 400 eV": 0.267, "O_h_GW and Re_sv_GW at 900 eV": -2.99}}, {"distance_Å": 1.4, "all_electrons_eV": -7.384, "VASP_eV": {"O and Re at 400 eV": -6.407, "O and Re_pv at 400 eV": -5.828, "O_h_GW and Re_sv_GW at 900 eV": -7.28}}, {"distance_Å": 1.5, "all_electrons_eV": -9.378, "VASP_eV": {"O and Re at 400 eV": -8.807, "O and Re_pv at 400 eV": -8.698, "O_h_GW and Re_sv_GW at 900 eV": -9.316}}, {"distance_Å": 1.6, "all_electrons_eV": -10.03, "VASP_eV": {"O and Re at 400 eV": -9.67, "O and Re_pv at 400 eV": -9.69, "O_h_GW and Re_sv_GW at 900 eV": -9.985}}, {"distance_Å": 1.8, "all_electrons_eV": -9.329, "VASP_eV": {"O and Re at 400 eV": -9.14, "O and Re_pv at 400 eV": -9.181, "O_h_GW and Re_sv_GW at 900 eV": -9.299}}, {"distance_Å": 2.0, "all_electrons_eV": -7.681, "VASP_eV": {"O and Re at 400 eV": -7.572, "O and Re_pv at 400 eV": -7.602, "O_h_GW and Re_sv_GW at 900 eV": -7.657}}]}, "run_times": ["a free atom's levels in PySCF, in r²SCAN and then Hartree–Fock, to choose its frozen core, 2 runs (1 atoms): 2 to 19 s each on 16 vCPUs (AMD EPYC).", "all-electron runs of a free atom in PySCF: a search of its configurations in r²SCAN, and then LDA, PBE0, ωB97M-V, Hartree–Fock, MP2 and CCSD(T), 2 runs (1 atoms): 7 to 132 s each on 16 vCPUs (AMD EPYC).", "all-electron runs of the pair at each distance in PySCF: a search of its configurations in r²SCAN, and then LDA, PBE0, ωB97M-V, Hartree–Fock, MP2 and CCSD(T) (2 atoms): 3,178 s on 32 vCPUs (Intel Xeon).", "a search of the pair's configurations, in all-electron Hartree–Fock in PySCF (2 atoms): 1,877 s on 16 vCPUs (AMD EPYC).", "all-electron runs of a free atom in PySCF, from each high-spin filling of its s and d orbitals: r²SCAN, LDA, PBE0, ωB97M-V, Hartree–Fock, MP2 and CCSD(T) (1 atoms): 314 s on 16 vCPUs (Intel Xeon).", "all-electron r²SCAN single points without spin in PySCF, of the pair and its atoms (2 atoms): 122 s on 16 vCPUs (AMD EPYC)."]}